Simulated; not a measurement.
{"film": "amorphous In–Ga–Zn oxide (In:Ga:Zn = 2:2:1)", "defect": "none", "method": "Plane-wave PAW DFT in VASP 6.6.1, with the potentials In_d, Ga_d_GW, Zn, O and H, at 450 eV, in a periodic amorphous cell of about 72 metal atoms, made self-consistent at the one k-point (¼, ¼, ¼). Each run begins with a rough one in PBEsol, which in a charged cell gives a BRMIX warning, as it starts from neutral atoms. Every run is a single point at a structure that r²SCAN relaxed in our DFT code, in a cell that a learned potential had quenched. r²SCAN and LAK are meta-GGAs, and HSE06 is a screened hybrid. A shift is a core electron's binding energy, as XPS sees it, less its element's mean in the perfect cell. An initial-state shift has no hole, and is that of the depth of r²SCAN's 1s level, for the metals too. A shift with the hole comes from the cost in total energy of taking an electron from one atom's O 1s, In 3d, Ga 2p or Zn 2p shell and out of the cell, while the valence electrons relax, without spin, and the atoms and the other core electrons are held. That cost less the 1s level's depth is set against its mean over eight O, or two atoms of that metal, drawn at random from the perfect cell, and the difference is added to the initial-state shift. So a cell's drawn atoms of one element have the same mean shift in every method, and the methods' agreement on the metals is partly by construction. The crystals were relaxed in r²SCAN in VASP, and then run likewise. In, Ga and Zn count as bonded to O within 2.65, 2.35 and 2.5 Å, and to H within 2.45, 2.2 and 2.25, and H to O within 1.3.", "film's_making": "The film is modelled by 8 cubic, periodic and stoichiometric cells of 168 atoms, with no surface and no hydrogen of their own. A learned potential cooled each from a melt, at 10 K/ps from 1,900 to 700 K, at no pressure. r²SCAN relaxed the cells to zero pressure, though a cube keeps a shear stress of about 1 GPa, and aged them: it put a vacancy (neutral, and +2) or a proton at each O, or a hydride beside each metal atom, relaxed, undid that and relaxed again, and kept any form that was over 0.04 eV lower with no O–O or metal–metal bond. A wider search can still find lower ones. A sputtered or ALD film isn't made so, and its structure may differ.", "known_errors": "An initial-state shift can have the wrong sign beside a defect: in our first 450 or so defects, r²SCAN's hole added 0.4 to 1.0 eV at a hydroxyl, and took 0.3 to 1.0 eV from a metal with trapped electrons, 0.2 ± 0.1 from a hydride's metal and 0.1 ± 0.2 from an O beside a vacancy. Beside a charged defect that was alone, with no free carriers, the shifts would be roughly 0.2 eV higher for each positive charge and lower for each negative one, which can be 100% of them, and that isn't added. The few drawn atoms leave the zero of the shifts with a hole unsure by about 0.04 eV, or 8% of a shift of 0.5 eV. In five defects' cells, a cutoff of 600 eV or four k-points moved r²SCAN's shifts by at most 0.01 eV, or 2% of their mean size. Between gases, such shifts were within about 5% of those of PySCF with all electrons, though each metal had only two or three gases. No larger cell was tried, and no second code has repeated a film.", "lab_check": "Against hydroxyls' measured O 1s shifts in eight crystalline hydroxides and oxyhydroxides, r²SCAN's were 14% (0.16 eV) off on average, mostly too small, which passes our bar of 25%. LAK's and HSE06's were 12% off. In amorphous InGaZnO₄, ZnGa₂O₄ and ZnAl₂O₄, seven separations of O 1s from a metal's line, less the same in that metal's own oxide, were 92% (0.23 eV) off in r²SCAN, which misses that bar, though the sources themselves scatter by 0.1 to 0.3 eV. The shifts of metal–metal bonds in GaSe and InSe had the right sign and were 33% too small, but are too few for a test. No shift at a vacancy or a hydride was checked.", "series": "XPS shifts: perfect cells of amorphous In–Ga–Zn oxide (In:Ga:Zn = 2:2:1)", "cell": {"name": "cell 5", "atoms": "In28 Ga28 Zn14 O98", "side_Å": 12.82, "film's_density_g/cm³": 5.88}, "atoms": [{"line": "In 3d of atom 7", "neighbours": "O at 2.07, 2.15, 2.15, 2.27, 2.29 and 2.31 Å; nearest metal Zn at 3.17 Å", "initial-state_shift_in_r²SCAN_eV": -0.21, "shift_with_the_hole_eV": {"r²SCAN": -0.24, "LAK": -0.23, "HSE06": -0.24}}, {"line": "In 3d of atom 25", "neighbours": "O at 2.09, 2.12, 2.13, 2.15, 2.24 and 2.32 Å; nearest metal Ga at 2.96 Å", "initial-state_shift_in_r²SCAN_eV": -0.48, "shift_with_the_hole_eV": {"r²SCAN": -0.46, "LAK": -0.46, "HSE06": -0.46}}, {"line": "Ga 2p of atom 30", "neighbours": "O at 1.82, 1.82, 1.85 and 1.96 Å; nearest metal Ga at 3.17 Å", "initial-state_shift_in_r²SCAN_eV": -0.16, "shift_with_the_hole_eV": {"r²SCAN": -0.14, "LAK": -0.16, "HSE06": -0.13}}, {"line": "Ga 2p of atom 40", "neighbours": "O at 1.84, 1.88, 1.93, 2.01 and 2.11 Å; nearest metal Zn at 3.02 Å", "initial-state_shift_in_r²SCAN_eV": -0.36, "shift_with_the_hole_eV": {"r²SCAN": -0.38, "LAK": -0.36, "HSE06": -0.39}}, {"line": "Zn 2p of atom 58", "neighbours": "O at 1.97, 2.00, 2.02 and 2.04 Å; nearest metal Ga at 3.03 Å", "initial-state_shift_in_r²SCAN_eV": 0.12, "shift_with_the_hole_eV": {"r²SCAN": 0.13, "LAK": 0.12, "HSE06": 0.13}}, {"line": "Zn 2p of atom 65", "neighbours": "O at 1.99, 2.01, 2.07, 2.13 and 2.14 Å; nearest metal Ga at 2.88 Å", "initial-state_shift_in_r²SCAN_eV": 0.27, "shift_with_the_hole_eV": {"r²SCAN": 0.27, "LAK": 0.27, "HSE06": 0.26}}, {"line": "O 1s of atom 74", "neighbours_(and_how_many_O_each_metal_has)": "Ga at 1.86 Å (4 O), In at 2.10 Å (5 O), In at 2.13 Å (6 O)", "initial-state_shift_in_r²SCAN_eV": -0.15, "shift_with_the_hole_eV": {"r²SCAN": -0.12, "LAK": -0.11, "HSE06": -0.12}}, {"line": "O 1s of atom 83", "neighbours_(and_how_many_O_each_metal_has)": "Ga at 1.79 Å (4 O), In at 2.16 Å (5 O), In at 2.21 Å (5 O)", "initial-state_shift_in_r²SCAN_eV": -0.03, "shift_with_the_hole_eV": {"r²SCAN": 0.01, "LAK": 0.02, "HSE06": 0.02}}, {"line": "O 1s of atom 85", "neighbours_(and_how_many_O_each_metal_has)": "Ga at 1.85 Å (4 O), Ga at 1.91 Å (5 O), In at 2.27 Å (6 O)", "initial-state_shift_in_r²SCAN_eV": 0.28, "shift_with_the_hole_eV": {"r²SCAN": 0.4, "LAK": 0.43, "HSE06": 0.4}}, {"line": "O 1s of atom 104", "neighbours_(and_how_many_O_each_metal_has)": "Ga at 1.86 Å (4 O), Zn at 1.95 Å (4 O), Zn at 1.97 Å (4 O)", "initial-state_shift_in_r²SCAN_eV": -0.18, "shift_with_the_hole_eV": {"r²SCAN": -0.1, "LAK": -0.11, "HSE06": -0.16}}, {"line": "O 1s of atom 112", "neighbours_(and_how_many_O_each_metal_has)": "Zn at 2.06 Å (4 O), In at 2.13 Å (5 O), In at 2.13 Å (5 O), In at 2.19 Å (6 O)", "initial-state_shift_in_r²SCAN_eV": 0.46, "shift_with_the_hole_eV": {"r²SCAN": 0.3, "LAK": 0.3, "HSE06": 0.33}}, {"line": "O 1s of atom 120", "neighbours_(and_how_many_O_each_metal_has)": "Zn at 1.99 Å (4 O), In at 2.12 Å (5 O), In at 2.21 Å (5 O), In at 2.25 Å (6 O)", "initial-state_shift_in_r²SCAN_eV": 0.14, "shift_with_the_hole_eV": {"r²SCAN": 0.01, "LAK": 0.01, "HSE06": 0.0}}, {"line": "O 1s of atom 152", "neighbours_(and_how_many_O_each_metal_has)": "Ga at 1.89 Å (5 O), Zn at 2.01 Å (5 O), In at 2.07 Å (6 O), In at 2.15 Å (6 O)", "initial-state_shift_in_r²SCAN_eV": 0.29, "shift_with_the_hole_eV": {"r²SCAN": 0.37, "LAK": 0.33, "HSE06": 0.39}}, {"line": "O 1s of atom 167", "neighbours_(and_how_many_O_each_metal_has)": "Ga at 1.96 Å (4 O), Zn at 2.01 Å (4 O), Zn at 2.09 Å (4 O), In at 2.14 Å (5 O)", "initial-state_shift_in_r²SCAN_eV": 0.83, "shift_with_the_hole_eV": {"r²SCAN": 0.76, "LAK": 0.76, "HSE06": 0.78}}], "initial-state_shifts_of_all_its_atoms_in_r²SCAN_eV": {"In": {"atoms": 28, "standard_deviation": 0.31, "least": -0.55, "most": 0.49, "mean_by_neighbours,_where_three_or_more_have_them": {"the 16 with 5 O": 0.12, "the 12 with 6 O": -0.16}}, "Ga": {"atoms": 28, "standard_deviation": 0.25, "least": -0.39, "most": 0.49, "mean_by_neighbours,_where_three_or_more_have_them": {"the 14 with 4 O": 0.01, "the 12 with 5 O": -0.01}}, "Zn": {"atoms": 14, "standard_deviation": 0.39, "least": -0.81, "most": 0.72, "mean_by_neighbours,_where_three_or_more_have_them": {"the 12 with 4 O": 0.04}}, "O": {"atoms": 98, "standard_deviation": 0.39, "least": -0.89, "most": 0.89, "mean_by_neighbours,_where_three_or_more_have_them": {"the 6 with Ga2Zn": -0.15, "the 5 with Ga3": 0.3, "the 13 with In2Ga": -0.38, "the 4 with In2Ga2": 0.23, "the 12 with In2GaZn": 0.24, "the 3 with In2Zn": -0.66, "the 3 with In2Zn2": -0.07, "the 3 with In3": -0.32, "the 6 with In3Ga": 0.02, "the 4 with In3Zn": 0.14, "the 14 with InGa2": 0.07, "the 5 with InGa2Zn": 0.33, "the 3 with InGa3": 0.18, "the 8 with InGaZn": -0.31, "the 5 with InGaZn2": 0.37}}}, "mean_binding_energy_of_O_1s_less_a_metal_line's,_less_the_same_in_its_crystalline_oxide_eV": {"In 3d, against In₂O₃": {"r²SCAN": -0.02, "LAK": -0.01, "HSE06": -0.02}, "Ga 2p, against β-Ga₂O₃": {"r²SCAN": -0.3, "LAK": -0.28, "HSE06": -0.29}, "Zn 2p, against ZnO": {"r²SCAN": -0.47, "LAK": -0.5, "HSE06": -0.42}}, "mean_seconds_for_one_hole_on_16_vCPUs,_with_the_last_two_starting_from_r²SCAN's_orbitals": {"the start in PBEsol": 236, "r²SCAN": 411, "LAK": 471, "HSE06": 2646}, "run_times": ["r²SCAN ground state, with core levels and field gradients, in VASP (168 atoms): 591 s on 16 vCPUs (Intel Xeon).", "single points with a core hole in r²SCAN, then LAK, then HSE06, in VASP, 14 runs (168 atoms): 2,957 to 5,196 s each on 16 vCPUs (AMD EPYC, Intel Xeon).", "LAK ground state, with core levels and field gradients, in VASP (168 atoms): 959 s on 16 vCPUs (AMD EPYC).", "HSE06 ground state, with core levels and field gradients, in VASP (168 atoms): 3,667 s on 16 vCPUs (AMD EPYC)."]}